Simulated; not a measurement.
{"formula": "Ge(SeO3)2", "space_group": "P2_1/c", "property": "point defect", "of": {"defect": "interstitial O"}, "method": {"name": "HSE06 supercell at one k-point, with the atoms held where r²SCAN left them after a search in PBEsol, and corrected for its size", "program": "VASP 6.6.1, with our DFT code for the band gap and the permittivities, and pydefect 0.10.1 for the correction", "known_error": "This sort of defect wasn't checked systematically, but donors' levels deeper than 0.1 eV were 0.3 eV from measured ones on average, and anion vacancies' 0.5 eV."}, "notes": ["Charges from +2 to −2 were calculated, in a supercell of 72 atoms whose images lie 10.1 Å apart. There, at one mean-value k-point, away from Γ, VASP relaxed 16 defect structures with PBEsol, and then, with r²SCAN, the best at each charge that the defect held. A relaxation stops, often at its first step in the second functional, once it is predicted to gain under 4 meV more in the first or 8 meV in the second, and that gain is counted. One that runs out of steps may have up to 50 meV left. The size correction (after Kumagai and Oba) uses a static permittivity of 6.4 to 8.9 by axis.", "VASP then ran HSE06 on six of the defect's structures and on the perfect cell, with the atoms held. Those are the states that were stable in r²SCAN or might become so, and the hybrid hasn't tested any other charge. The valence-band top is the perfect cell's highest level, moved by r²SCAN's step from its k-point to the true top, and the gap of 5.8 eV is HSE06's by our DFT code.", "Each charge's spin was chosen at a k-point that splits degenerate levels, and in PBEsol unless another came close there, so a higher one may be the true one. Only its likeliest places were calculated, so a lower one may have been missed. Only the nearest neighbours are listed, so longer bonds may be left out.", "The remaining notes are on the crystal's structure and ground state.", "The gap in r²SCAN is typically 20 to 30% too narrow, by our tests."], "caution": "Some of these results are doubtful; see the notes after them.", "structure": {"cell": {"a": 5.067, "b": 6.879, "c": 8.83, "beta": 124.1}, "sites": [["Ge", "2a", 0, 0, 0], ["Se", "4e", 0.3106, 0.1727, 0.7964], ["O", "4e", 0.1951, 0.0891, 0.242], ["O", "4e", 0.2882, 0.7128, 0.5872], ["O", "4e", 0.2839, 0.1604, 0.9828]], "relaxed_in": "r²SCAN", "starting_structure": "a calculated one from the Materials Project"}, "values": {"host_band_gap_eV": 5.83, "stable_charges": null, "transition_levels": [{"charges": "+2/+1", "above_valence_band_eV": null, "below_conduction_band_eV": null}, {"charges": "+1/0", "above_valence_band_eV": 0.36, "below_conduction_band_eV": 5.46}, {"charges": "0/-2", "above_valence_band_eV": 4.0, "below_conduction_band_eV": 1.82}]}, "ground_state": {"method": "r²SCAN", "program": "our DFT code", "energy_above_hull_meV_per_atom": 0, "magnetic_order": "none"}, "notes_on_the_results": {"notes": ["The study in r²SCAN has these doubts. At a charge of +2, but for the move of the valence-band top to HSE06's, holes are bound hardly more deeply than in the perfect crystal, if at all, and may lie on the host. So that charge isn't counted. Whether a charge more positive than +1 is stable isn't known, since that turns on an energy that this method can't give. The hybrid ran only on its structures, so a level beside a charge of +2 isn't settled here either.", "As the Fermi level rises through the gap, the defect's charge seems to go from +2 to +1, then 0, then −2. (+2/+1) isn't settled, and came out 0.08 eV above the valence-band top and 5.75 eV below the conduction-band bottom. (+1/0) lies 0.36 eV above the valence-band top and 5.46 eV below the conduction-band bottom. (0/−2) lies 4.00 eV above the valence-band top and 1.82 eV below the conduction-band bottom. It takes more than one electron at once (negative U), and there the charge −1 lies 0.55 eV higher.", "Counting from the valence-band top, the study from r²SCAN's energies, in the same gap, has (+2/+1) at 0.30 eV; (+1/0) at 0.46 eV; (0/−2) at 3.86 eV. Not all of that study's levels are settled.", "At a charge of −2, it has 1 Se at 1.61 Å, and one O atom has moved 0.8 Å away from it. At a charge of 0, it has 1 Se at 1.59 Å. At a charge of +1, with one unpaired electron and 66% of the atoms' spin on one O, it has 1 O at 1.30 Å. At a charge of +2, it has 1 O at 1.34 Å.", "At a charge of +2, HSE06 leaves a force of 1.5 eV/Å, net of any in the perfect cell, on an atom, so that state might gain up to some tenths of an eV by relaxing.", "That near the valence-band top, and at so high a charge, (+2/+1) may not lie in the gap at all, given the error of the correction for the cell's size.", "In the study in r²SCAN, the last hole at a charge of +1 is bound hardly more deeply, if at all, than one that traps itself in the perfect crystal, which gains 0.59 eV with its self-interaction avoided. So it may belong or pass to the host, and that charge may not be stable. HSE06 often makes so wide a gap too narrow, by a few tenths of an eV or, in the widest, by over 2 eV, so levels may lie further from one edge or both than is given, and one just inside the true gap may be missed."]}, "run_times": {"this_property": ["Our DFT code, r²SCAN single point (18 atoms, 40 k-points): 8 s on 4 vCPUs (AMD EPYC).", "Our DFT code, HSE06 single point with band energies (18 atoms, 24 k-points, bands at 5 k-points): 74 s on 16 vCPUs (AMD EPYC).", "Our DFT code, r²SCAN single point with band energies (18 atoms, 72 k-points, bands at 4 k-points): 12 s on 4 vCPUs (AMD EPYC).", "Our DFT code, r²SCAN DFPT Γ-point phonons, permittivity and Born charges with their ground state (18 atoms, 40 k-points, further k-points of its own for the field's response): 30 s on 16 vCPUs (AMD EPYC).", "pydefect, finite-size charge corrections, 25 runs: 2 to 5 s each on 4 vCPUs, summing to 72 s.", "Its runs, timed or not, include those on the perfect crystal, and the semilocal search for the defect's structures."]}}